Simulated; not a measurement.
{"series": "on α-cristobalite SiO₂(101) with 4.9 single silanols per nm²: first MoOCl₄ binds at O–H and loses Cl as HCl; and in this step HY replaces the grafted group's Cl with Y, releasing HCl", "what_changes": "the molecule HY", "about": "These values are gathered from the members' own records, and the series may have further members that aren't given here. A pair of members is compared in the methods that have both. The methods disagree on it if two put it in opposite orders, each by more than any stated margin, and it's otherwise too close to tell if one is within that margin. Signs are counted likewise. A percentage is null where the mean size is within the margin. Agreement between methods doesn't show that they're right.", "quantities": [{"quantity": "the barrier from the lowest earlier minimum on the surface to the saddle, in eV", "methods_and_checks": ["Plane-wave PAW DFT on slabs in the DFT code, with no zero-point terms. A learned potential proposed the structures, r²SCAN+rVV10 converged them, and any other method is a single point on those. This sort of step missed our check against measurements. Against 4 measured apparent activation energies, of silanes with silica's OH and of water with Al–CH₃, with zero-point terms added, r²SCAN+rVV10 was off by 0.27 eV on average (31% of their mean size), and too low in 2. On the same structures the error was 0.26 eV (30%) in HSE06-D3(BJ), 0.28 eV (33%) in rev-vdW-DF2, 0.48 eV (56%) in RPBE. Of 5 differences over 0.3 eV between those cases, r²SCAN+rVV10 had the right sign in 3, and was off by 0.45 eV (55%) on average. One reference was measured in supercritical CO₂, and one is our slope through two measured rates. No barrier of a metal precursor, or on a nitride, was checked. As a rough test of energies, one molecule's ligand exchanges in r²SCAN+rVV10 released this share of a whole cycle's measured heat, which includes the film's condensation: 72% for Al₂O₃. RPBE has no dispersion term, so can put a state that dispersion binds, as it does a large adsorbed molecule, far too high. The methods' agreement is therefore also counted without it. A value “on a cluster” is a hybrid's on the slab, corrected to the named method on a cluster that is cut from it, and so isn't independent of that hybrid's."], "members": [{"member": "H₂O", "r²SCAN+rVV10": 0.64, "CCSD(T) on a cluster": 0.87, "HSE06-D3(BJ)": 0.68, "rev-vdW-DF2": 0.54, "RPBE": 0.63, "ωB97M-V": 0.81}, {"member": "H₂S", "r²SCAN+rVV10": 0.54, "CCSD(T) on a cluster": 0.71, "HSE06-D3(BJ)": 0.57, "rev-vdW-DF2": 0.5, "RPBE": 0.45, "ωB97M-V": 0.69}, {"member": "NH₃", "note": "The path rises with no saddle."}], "agreement": {"margin": 0.03, "all methods but CCSD(T) on a cluster and RPBE": {"on_each_member's_sign": {"agree": 2, "disagree": 0}, "on_each_pair's_order": {"agree": 1, "disagree": 0}}, "all methods": {"on_each_member's_sign": {"agree": 2, "disagree": 0}, "on_each_pair's_order": {"agree": 1, "disagree": 0}}, "HSE06-D3(BJ) against r²SCAN+rVV10": {"on_each_member's_sign": {"agree": 2, "disagree": 0}, "on_each_pair's_order": {"agree": 1, "disagree": 0}, "mean_difference": 0.035, "mean_absolute_difference_as_percent_of_the_mean_size": 5.9, "mean_absolute_difference_in_changes_between_members_as_percent_of_their_mean_size": 10.0}, "rev-vdW-DF2 against r²SCAN+rVV10": {"on_each_member's_sign": {"agree": 2, "disagree": 0}, "on_each_pair's_order": {"agree": 1, "disagree": 0}, "mean_difference": -0.07, "mean_absolute_difference_as_percent_of_the_mean_size": 11.9, "mean_absolute_difference_in_changes_between_members_as_percent_of_their_mean_size": 60.0}, "ωB97M-V against r²SCAN+rVV10": {"on_each_member's_sign": {"agree": 2, "disagree": 0}, "on_each_pair's_order": {"agree": 1, "disagree": 0}, "mean_difference": 0.16, "mean_absolute_difference_as_percent_of_the_mean_size": 27.1, "mean_absolute_difference_in_changes_between_members_as_percent_of_their_mean_size": 20.0}, "CCSD(T) on a cluster against r²SCAN+rVV10": {"on_each_member's_sign": {"agree": 2, "disagree": 0}, "on_each_pair's_order": {"agree": 1, "disagree": 0}, "mean_difference": 0.2, "mean_absolute_difference_as_percent_of_the_mean_size": 33.9, "mean_absolute_difference_in_changes_between_members_as_percent_of_their_mean_size": 60.0}, "RPBE against r²SCAN+rVV10": {"on_each_member's_sign": {"agree": 2, "disagree": 0}, "on_each_pair's_order": {"agree": 1, "disagree": 0}, "mean_difference": -0.05, "mean_absolute_difference_as_percent_of_the_mean_size": 8.5, "mean_absolute_difference_in_changes_between_members_as_percent_of_their_mean_size": 80.0}}}, {"quantity": "the largest rise on the whole way from the reactants to the products, any desorption included, in eV", "methods_and_checks": ["Plane-wave PAW DFT on slabs in the DFT code, with no zero-point terms. A learned potential proposed the structures, r²SCAN+rVV10 converged them, and any other method is a single point on those. This sort of step missed our check against measurements. Against 4 measured apparent activation energies, of silanes with silica's OH and of water with Al–CH₃, with zero-point terms added, r²SCAN+rVV10 was off by 0.27 eV on average (31% of their mean size), and too low in 2. On the same structures the error was 0.26 eV (30%) in HSE06-D3(BJ), 0.28 eV (33%) in rev-vdW-DF2, 0.48 eV (56%) in RPBE. Of 5 differences over 0.3 eV between those cases, r²SCAN+rVV10 had the right sign in 3, and was off by 0.45 eV (55%) on average. One reference was measured in supercritical CO₂, and one is our slope through two measured rates. No barrier of a metal precursor, or on a nitride, was checked. As a rough test of energies, one molecule's ligand exchanges in r²SCAN+rVV10 released this share of a whole cycle's measured heat, which includes the film's condensation: 72% for Al₂O₃. RPBE has no dispersion term, so can put a state that dispersion binds, as it does a large adsorbed molecule, far too high. The methods' agreement is therefore also counted without it. A value “on a cluster” is a hybrid's on the slab, corrected to the named method on a cluster that is cut from it, and so isn't independent of that hybrid's."], "members": [{"member": "H₂O", "r²SCAN+rVV10": 1.22, "CCSD(T) on a cluster": 1.22, "HSE06-D3(BJ)": 1.16, "rev-vdW-DF2": 1.03, "RPBE": 0.63, "ωB97M-V": 1.17}, {"member": "H₂S", "r²SCAN+rVV10": 0.74, "HSE06-D3(BJ)": 0.66, "rev-vdW-DF2": 0.67, "RPBE": 0.45, "ωB97M-V": 0.69}, {"member": "NH₃", "note": "No saddle was found.", "r²SCAN+rVV10": 1.8, "HSE06-D3(BJ)": 1.72, "rev-vdW-DF2": 1.65, "RPBE": 1.18, "ωB97M-V": 1.68}], "agreement": {"margin": 0.03, "all methods but CCSD(T) on a cluster and RPBE": {"on_each_member's_sign": {"agree": 3, "disagree": 0}, "on_each_pair's_order": {"agree": 3, "disagree": 0}}, "all methods": {"on_each_member's_sign": {"agree": 3, "disagree": 0}, "on_each_pair's_order": {"agree": 3, "disagree": 0}}, "HSE06-D3(BJ) against r²SCAN+rVV10": {"on_each_member's_sign": {"agree": 3, "disagree": 0}, "on_each_pair's_order": {"agree": 3, "disagree": 0}, "mean_difference": -0.0733, "mean_absolute_difference_as_percent_of_the_mean_size": 5.9, "mean_absolute_difference_in_changes_between_members_as_percent_of_their_mean_size": 1.9}, "rev-vdW-DF2 against r²SCAN+rVV10": {"on_each_member's_sign": {"agree": 3, "disagree": 0}, "on_each_pair's_order": {"agree": 3, "disagree": 0}, "mean_difference": -0.137, "mean_absolute_difference_as_percent_of_the_mean_size": 10.9, "mean_absolute_difference_in_changes_between_members_as_percent_of_their_mean_size": 11.3}, "ωB97M-V against r²SCAN+rVV10": {"on_each_member's_sign": {"agree": 3, "disagree": 0}, "on_each_pair's_order": {"agree": 3, "disagree": 0}, "mean_difference": -0.0733, "mean_absolute_difference_as_percent_of_the_mean_size": 5.9, "mean_absolute_difference_in_changes_between_members_as_percent_of_their_mean_size": 6.6}, "RPBE against r²SCAN+rVV10": {"on_each_member's_sign": {"agree": 3, "disagree": 0}, "on_each_pair's_order": {"agree": 3, "disagree": 0}, "mean_difference": -0.5, "mean_absolute_difference_as_percent_of_the_mean_size": 39.9, "mean_absolute_difference_in_changes_between_members_as_percent_of_their_mean_size": 31.1}}}, {"quantity": "the saddle's energy from the gas, in eV", "methods_and_checks": ["Plane-wave PAW DFT on slabs in the DFT code, with no zero-point terms. A learned potential proposed the structures, r²SCAN+rVV10 converged them, and any other method is a single point on those. This sort of step missed our check against measurements. Against 4 measured apparent activation energies, of silanes with silica's OH and of water with Al–CH₃, with zero-point terms added, r²SCAN+rVV10 was off by 0.27 eV on average (31% of their mean size), and too low in 2. On the same structures the error was 0.26 eV (30%) in HSE06-D3(BJ), 0.28 eV (33%) in rev-vdW-DF2, 0.48 eV (56%) in RPBE. Of 5 differences over 0.3 eV between those cases, r²SCAN+rVV10 had the right sign in 3, and was off by 0.45 eV (55%) on average. One reference was measured in supercritical CO₂, and one is our slope through two measured rates. No barrier of a metal precursor, or on a nitride, was checked. As a rough test of energies, one molecule's ligand exchanges in r²SCAN+rVV10 released this share of a whole cycle's measured heat, which includes the film's condensation: 72% for Al₂O₃. RPBE has no dispersion term, so can put a state that dispersion binds, as it does a large adsorbed molecule, far too high. The methods' agreement is therefore also counted without it. A value “on a cluster” is a hybrid's on the slab, corrected to the named method on a cluster that is cut from it, and so isn't independent of that hybrid's."], "members": [{"member": "H₂O", "r²SCAN+rVV10": -0.32, "CCSD(T) on a cluster": -0.03, "HSE06-D3(BJ)": -0.18, "rev-vdW-DF2": -0.3, "RPBE": 0.14, "ωB97M-V": -0.08}, {"member": "H₂S", "r²SCAN+rVV10": 0.06, "HSE06-D3(BJ)": 0.08, "rev-vdW-DF2": 0.05, "RPBE": 0.33, "ωB97M-V": 0.28}, {"member": "NH₃", "note": "The path rises with no saddle."}], "agreement": {"margin": 0.03, "all methods but CCSD(T) on a cluster and RPBE": {"on_each_member's_sign": {"agree": 2, "disagree": 0}, "on_each_pair's_order": {"agree": 1, "disagree": 0}}, "all methods": {"on_each_member's_sign": {"agree": 1, "disagree": 1}, "on_each_pair's_order": {"agree": 1, "disagree": 0}}, "HSE06-D3(BJ) against r²SCAN+rVV10": {"on_each_member's_sign": {"agree": 2, "disagree": 0}, "on_each_pair's_order": {"agree": 1, "disagree": 0}, "mean_difference": 0.08, "mean_absolute_difference_as_percent_of_the_mean_size": 42.1, "mean_absolute_difference_in_changes_between_members_as_percent_of_their_mean_size": 31.6}, "rev-vdW-DF2 against r²SCAN+rVV10": {"on_each_member's_sign": {"agree": 2, "disagree": 0}, "on_each_pair's_order": {"agree": 1, "disagree": 0}, "mean_difference": 0.005, "mean_absolute_difference_as_percent_of_the_mean_size": 7.9, "mean_absolute_difference_in_changes_between_members_as_percent_of_their_mean_size": 7.9}, "ωB97M-V against r²SCAN+rVV10": {"on_each_member's_sign": {"agree": 2, "disagree": 0}, "on_each_pair's_order": {"agree": 1, "disagree": 0}, "mean_difference": 0.23, "mean_absolute_difference_as_percent_of_the_mean_size": 121.1, "mean_absolute_difference_in_changes_between_members_as_percent_of_their_mean_size": 5.3}, "RPBE against r²SCAN+rVV10": {"on_each_member's_sign": {"agree": 1, "disagree": 1}, "on_each_pair's_order": {"agree": 1, "disagree": 0}, "mean_difference": 0.365, "mean_absolute_difference_as_percent_of_the_mean_size": 192.1, "mean_absolute_difference_in_changes_between_members_as_percent_of_their_mean_size": 50.0}}}, {"quantity": "the adsorption energy, in eV", "methods_and_checks": ["Plane-wave PAW DFT on slabs in the DFT code, with no zero-point terms. A learned potential proposed the structures, r²SCAN+rVV10 converged them, and any other method is a single point on those. This sort of step missed our check against measurements. Against 4 measured apparent activation energies, of silanes with silica's OH and of water with Al–CH₃, with zero-point terms added, r²SCAN+rVV10 was off by 0.27 eV on average (31% of their mean size), and too low in 2. On the same structures the error was 0.26 eV (30%) in HSE06-D3(BJ), 0.28 eV (33%) in rev-vdW-DF2, 0.48 eV (56%) in RPBE. Of 5 differences over 0.3 eV between those cases, r²SCAN+rVV10 had the right sign in 3, and was off by 0.45 eV (55%) on average. One reference was measured in supercritical CO₂, and one is our slope through two measured rates. No barrier of a metal precursor, or on a nitride, was checked. As a rough test of energies, one molecule's ligand exchanges in r²SCAN+rVV10 released this share of a whole cycle's measured heat, which includes the film's condensation: 72% for Al₂O₃. RPBE has no dispersion term, so can put a state that dispersion binds, as it does a large adsorbed molecule, far too high. The methods' agreement is therefore also counted without it. A value “on a cluster” is a hybrid's on the slab, corrected to the named method on a cluster that is cut from it, and so isn't independent of that hybrid's."], "members": [{"member": "H₂O", "r²SCAN+rVV10": -0.96, "CCSD(T) on a cluster": -0.9, "HSE06-D3(BJ)": -0.85, "rev-vdW-DF2": -0.84, "RPBE": -0.49, "ωB97M-V": -0.89}, {"member": "H₂S", "r²SCAN+rVV10": -0.48, "HSE06-D3(BJ)": -0.49, "rev-vdW-DF2": -0.45, "RPBE": -0.12, "ωB97M-V": -0.41}, {"member": "NH₃", "r²SCAN+rVV10": -1.12, "HSE06-D3(BJ)": -1.08, "rev-vdW-DF2": -1.04, "RPBE": -0.7, "ωB97M-V": -1.09}], "agreement": {"margin": 0.03, "all methods but CCSD(T) on a cluster and RPBE": {"on_each_member's_sign": {"agree": 3, "disagree": 0}, "on_each_pair's_order": {"agree": 3, "disagree": 0}}, "all methods": {"on_each_member's_sign": {"agree": 3, "disagree": 0}, "on_each_pair's_order": {"agree": 3, "disagree": 0}}, "HSE06-D3(BJ) against r²SCAN+rVV10": {"on_each_member's_sign": {"agree": 3, "disagree": 0}, "on_each_pair's_order": {"agree": 3, "disagree": 0}, "mean_difference": 0.0467, "mean_absolute_difference_as_percent_of_the_mean_size": 6.2, "mean_absolute_difference_in_changes_between_members_as_percent_of_their_mean_size": 18.7}, "rev-vdW-DF2 against r²SCAN+rVV10": {"on_each_member's_sign": {"agree": 3, "disagree": 0}, "on_each_pair's_order": {"agree": 3, "disagree": 0}, "mean_difference": 0.0767, "mean_absolute_difference_as_percent_of_the_mean_size": 9.0, "mean_absolute_difference_in_changes_between_members_as_percent_of_their_mean_size": 14.1}, "ωB97M-V against r²SCAN+rVV10": {"on_each_member's_sign": {"agree": 3, "disagree": 0}, "on_each_pair's_order": {"agree": 3, "disagree": 0}, "mean_difference": 0.0567, "mean_absolute_difference_as_percent_of_the_mean_size": 6.6, "mean_absolute_difference_in_changes_between_members_as_percent_of_their_mean_size": 6.2}, "RPBE against r²SCAN+rVV10": {"on_each_member's_sign": {"agree": 3, "disagree": 0}, "on_each_pair's_order": {"agree": 3, "disagree": 0}, "mean_difference": 0.417, "mean_absolute_difference_as_percent_of_the_mean_size": 48.8, "mean_absolute_difference_in_changes_between_members_as_percent_of_their_mean_size": 17.2}}}, {"quantity": "the reaction energy, in eV", "methods_and_checks": ["Plane-wave PAW DFT on slabs in the DFT code, with no zero-point terms. A learned potential proposed the structures, r²SCAN+rVV10 converged them, and any other method is a single point on those. This sort of step missed our check against measurements. Against 4 measured apparent activation energies, of silanes with silica's OH and of water with Al–CH₃, with zero-point terms added, r²SCAN+rVV10 was off by 0.27 eV on average (31% of their mean size), and too low in 2. On the same structures the error was 0.26 eV (30%) in HSE06-D3(BJ), 0.28 eV (33%) in rev-vdW-DF2, 0.48 eV (56%) in RPBE. Of 5 differences over 0.3 eV between those cases, r²SCAN+rVV10 had the right sign in 3, and was off by 0.45 eV (55%) on average. One reference was measured in supercritical CO₂, and one is our slope through two measured rates. No barrier of a metal precursor, or on a nitride, was checked. As a rough test of energies, one molecule's ligand exchanges in r²SCAN+rVV10 released this share of a whole cycle's measured heat, which includes the film's condensation: 72% for Al₂O₃. RPBE has no dispersion term, so can put a state that dispersion binds, as it does a large adsorbed molecule, far too high. The methods' agreement is therefore also counted without it. A value “on a cluster” is a hybrid's on the slab, corrected to the named method on a cluster that is cut from it, and so isn't independent of that hybrid's."], "members": [{"member": "H₂O", "r²SCAN+rVV10": -0.12, "HSE06-D3(BJ)": -0.04, "rev-vdW-DF2": -0.11, "RPBE": -0.01, "ωB97M-V": -0.15}, {"member": "H₂S", "r²SCAN+rVV10": 0.2, "HSE06-D3(BJ)": 0.12, "rev-vdW-DF2": 0.17, "RPBE": 0.18, "ωB97M-V": 0.18}, {"member": "NH₃", "r²SCAN+rVV10": 0.27, "HSE06-D3(BJ)": 0.24, "rev-vdW-DF2": 0.24, "RPBE": 0.35, "ωB97M-V": 0.15}], "agreement": {"margin": 0.03, "all methods but RPBE": {"on_each_member's_sign": {"agree": 3, "disagree": 0}, "on_each_pair's_order": {"agree": 2, "disagree": 0, "too_close_to_tell": 1}}, "all methods": {"on_each_member's_sign": {"agree": 2, "disagree": 0, "too_close_to_tell": 1}, "on_each_pair's_order": {"agree": 2, "disagree": 0, "too_close_to_tell": 1}}, "HSE06-D3(BJ) against r²SCAN+rVV10": {"on_each_member's_sign": {"agree": 3, "disagree": 0}, "on_each_pair's_order": {"agree": 3, "disagree": 0}, "mean_difference": -0.01, "mean_absolute_difference_as_percent_of_the_mean_size": 32.2, "mean_absolute_difference_in_changes_between_members_as_percent_of_their_mean_size": 41.0}, "rev-vdW-DF2 against r²SCAN+rVV10": {"on_each_member's_sign": {"agree": 3, "disagree": 0}, "on_each_pair's_order": {"agree": 3, "disagree": 0}, "mean_difference": -0.0167, "mean_absolute_difference_as_percent_of_the_mean_size": 11.9, "mean_absolute_difference_in_changes_between_members_as_percent_of_their_mean_size": 10.3}, "ωB97M-V against r²SCAN+rVV10": {"on_each_member's_sign": {"agree": 3, "disagree": 0}, "on_each_pair's_order": {"agree": 2, "disagree": 0, "too_close_to_tell": 1}, "mean_difference": -0.0567, "mean_absolute_difference_as_percent_of_the_mean_size": 28.8, "mean_absolute_difference_in_changes_between_members_as_percent_of_their_mean_size": 25.6}, "RPBE against r²SCAN+rVV10": {"on_each_member's_sign": {"agree": 2, "disagree": 0, "too_close_to_tell": 1}, "on_each_pair's_order": {"agree": 3, "disagree": 0}, "mean_difference": 0.0567, "mean_absolute_difference_as_percent_of_the_mean_size": 35.6, "mean_absolute_difference_in_changes_between_members_as_percent_of_their_mean_size": 33.3}}}]}